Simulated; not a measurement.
{"material": "anatase TiO₂ with 1 Al for Ti and 1 Ta for Ti in 8 formula units, in the lowest arrangement found, stress-free", "wanted": "its permittivity, soft modes and gap, as a capacitor's dielectric", "series": ["anatase TiO₂ with 1 Al for Ti in 8 formula units, made neutral, in the lowest arrangement found, stress-free: what makes it neutral changes", "anatase TiO₂ with 1 Al for Ti and 1 M for Ti in 8 formula units, in the lowest arrangement found, stress-free: M changes", "anatase TiO₂ with n times 1 Al for Ti and 1 Ta for Ti, in the lowest arrangement found, stress-free: the share changes", "anatase TiO₂ with 1 M for Ti and 1 Ta for Ti in 8 formula units, in the lowest arrangement found, stress-free: M changes"], "method": "Plane-wave PAW DFT in VASP 6.6.1 (a patched build, r10), at 0 K and without spin, in a neutral periodic cell, Ti₆AlTaO₁₆. It has a cutoff of 600 eV, mostly the GW potentials, a correction for Pulay stress, and 8 k-points, moved a quarter of a step off Γ. The learned potential PET-MAD relaxed all 3 distinct arrangements of the added and missing atoms. It then searched for distortions from 40 shaken starts, and PBEsol relaxed its lowest 2 minima and went on from the lowest. As the cell repeats, its added Al and Ta atoms form endless sheets of sites under 4 Å apart. Each functional relaxed the atoms and the lattice itself, and went on downhill wherever a vibration at Γ was unstable, alone or with a strain, whose stiffness was taken from the learned potential. So only distortions with this cell's period were tried. Force constants are by central differences: along all 69 directions in PBEsol, and along the soft and polar ones (14 in r²SCAN+rVV10 and 14 in the LDA) in the others, with PBEsol's between the rest. Optical permittivities and Born charges are by perturbation theory, which VASP doesn't have for meta-GGAs. So each permittivity that is labelled r²SCAN+rVV10 has that functional's structure and forces, but PBEsol's optical part and Born charges on that structure. For fields of 1 MV/cm, the atoms are relaxed at fixed strain under the field's forces on their zero-field Born charges, with the symmetry that the field leaves. Gaps are on a finer mesh through Γ. A hybrid's is for the r²SCAN+rVV10 structure, as PBEsol's gap there plus the hybrid's change from it on a coarse mesh. The dielectric-dependent hybrid is PBE0 with its share of exact exchange set to 1 over PBEsol's mean optical permittivity there.", "definitions": "Permittivities are relative and at fixed strain, for one domain with classical ions at 0 K, and have no part from moving walls, hopping defects or carriers. a, b and c are the conventional axes of the ideal anatase structure, as this cell deforms them. Where it shears them, values along a, b and c are along the three perpendicular directions that lie nearest to them. A mean is a third of the trace. A numerical range is for every force constant being 0.1 eV/Å² stiffer or softer, and a permittivity is given as over a value where a direction that carries a dipole is too flat to resolve. The permittivity between two fields is the change in electric displacement over the change in field, each applied to the relaxed cell. An axis's soft mode is the lowest transverse vibration that gives at least a tenth of the ions' permittivity along it, or else the one that gives most. Where several give about a tenth, a slight change in the forces can change which that is. A negative frequency is an imaginary one. A polar distortion is one that allows a polarisation which the ions on their ideal sites wouldn't, and may be only a dopant's off-centring. Shifts are from the nearest ideal sites, less the anions' mean shift. Their polarisation has no part from the electrons, and includes that of the atoms that move around a dopant or vacancy, which isn't ferroelectricity. Space groups hold within 0.012 Å, and coordinations are Hoppe's effective ones. A cell's framework is the bonds of the cations on Ti's sites, up to 1.3 times each one's mean length. The cell counts as its phase while it keeps most of the ideal framework's bonds, gains few others, and keeps roughly its shape, so it may be tilted, distorted, or rebuilt around a dopant.", "known_errors": ["Against measurements, where the first method is judged by marks that were set beforehand. In these checks alone, a cell with any polar distortion counts as having a 1/ε of 0, since none of the measured crystals is ferroelectric.", "1/ε of rutile, anatase, SnO₂ and GeO₂ at room temperature, in r²SCAN+rVV10, PBEsol and the LDA: 7 values are off by a mean 27%, 31% and 21%, or with signs −23%, −31% and −19% (mark 20%). That misses.", "1/ε of rutile, titanates and BaZrO₃ under 50 K, in r²SCAN+rVV10, PBEsol and the LDA: 6 values are off by a mean 32%, 49% and 31%, or with signs −27%, −49% and −2.7% (mark 20%). That misses.", "1/ε between undoped oxides or their axes, in r²SCAN+rVV10, PBEsol and the LDA: 20 changes are off by 23%, 24% and 26% of their mean size (mark 50%); the sign is right in 20, 20 and 20 of 20 (mark 80%). That passes. Scored again afterwards, with each polar cell's own permittivity: 20 changes are off by 24%, 26% and 26% of their mean size; the sign is right in 20, 19 and 20 of 20.", "1/ε with doping or alloying, in rutile, perovskites and MgO, where Al in rutile has only a sign, in r²SCAN+rVV10, PBEsol and the LDA: 7 changes are off by 132%, 122% and 136% of their mean size (mark 50%); the sign is right in 8, 5 and 7 of 10 (mark 80%). That misses. Scored again afterwards, with each polar cell's own permittivity: 7 changes are off by 62%, 72% and 63% of their mean size; the sign is right in 8, 6 and 7 of 10.", "SrTiO₃'s permittivity between ±1 MV/cm at room temperature, from a fit that is probably extrapolated, and which of two directions in rutile a field lowers more, in r²SCAN+rVV10, PBEsol and the LDA: 1 value is off by 39%, 54% and 17%, or with signs 39%, 54% and 17% (mark 30%); the sign is right in 1, 1 and 1 of 1 (mark 100%). That misses.", "Undoped oxides' soft modes at room temperature, in r²SCAN+rVV10, PBEsol and the LDA: 11 values are off by a mean 17%, 27% and 15%, or with signs −14%, −27% and −9% (mark 15%). That misses.", "Undoped oxides' lattice constants at room temperature, in r²SCAN+rVV10, PBEsol and the LDA: 12 values are off by a mean 0.2%, 0.3% and 1.2%, or with signs −0.2%, −0.3% and −1.2% (mark 0.5%). That passes.", "Undoped oxides' optical permittivity, which for the first method is PBEsol's on its structure, in r²SCAN+rVV10, PBEsol and the LDA: 7 values are off by a mean 15%, 16% and 15%, or with signs 15%, 16% and 15% (mark 10%). That misses.", "Undoped oxides' gaps, mostly optical ones, in HSE06, the dielectric-dependent hybrid, r²SCAN+rVV10, PBEsol and the LDA: 18 values are off by a mean 8%, 6%, 29%, 42% and 40%, or with signs −2.6%, 3.0%, −29%, −42% and −40% (mark 10%); 11 changes are off by 38%, 20%, 38%, 48% and 43% of their mean size (mark 50%); the sign is right in 10, 11, 10, 9 and 10 of 11 (mark 80%). That passes.", "A ferroelectric cell's permittivity is that of one frozen domain. So a dopant or strain that makes it more polar can lower it here, and yet raise it at room temperature, by bringing the Curie point nearer. No such permittivity has a check against measurements.", "A finer k-mesh moved a soft mode's force constant by up to 0.1 eV/Å² in rutile, anatase and SrTiO₃, which is about 3% of a permittivity of 100, and 30% of one of 1,000. Equivalent axes can differ by as much. Four cases were repeated whole on finer meshes, which moved their gaps by under 1%.", "In the first 63 repeats in Quantum ESPRESSO, with other potentials, PBEsol's 1/ε differed by a median 3%. Soft crystals differed more: KTaO₃'s permittivity was about 330 here and 2,500 there, and BaO's 109 and 75.", "A doped cell is one arrangement, and not an average over them. So the arrangement, and the cell's shape, can decide the sign of a change, and of a trend with the share.", "The learned potential slightly favours polar forms. Of the first 135 cells that were searched again from another seed, two ended lower, by 1 and 4 meV per formula unit. "], "static_permittivity_along_a_b_c": {"r²SCAN+rVV10": [43.1, 43.1, 22.9], "PBEsol": [47.2, 47.2, 24.0], "LDA": [40.6, 40.6, 22.8]}, "mean_static_permittivity": {"r²SCAN+rVV10": 36.4, "PBEsol": 39.5, "LDA": 34.6}, "optical_permittivity_along_a_b_c": {"PBEsol on the r²SCAN+rVV10 structure": [6.17, 6.17, 5.7], "PBEsol": [6.15, 6.15, 5.69], "LDA": [6.19, 6.19, 5.69]}, "along b (the most polarisable axis in PBEsol)": {"static_permittivity's_numerical_range": {"r²SCAN+rVV10": [42.6, 43.7], "PBEsol": [46.5, 47.8], "LDA": [40.1, 41.1]}, "permittivity_between_fields_of_±1_MV_per_cm": {"r²SCAN+rVV10": 42.8, "PBEsol": 46.7, "LDA": 40.4}, "polarisation_gained_in_each_field_uC_per_cm2": {"r²SCAN+rVV10": [3.7, 3.7], "PBEsol": [4.05, 4.05], "LDA": [3.49, 3.49]}, "energy_stored_in_each_field_J_per_cm3": {"r²SCAN+rVV10": [1.85, 1.85], "PBEsol": [2.01, 2.01], "LDA": [1.74, 1.74]}}, "soft_mode_along_a_b_c_per_cm": {"r²SCAN+rVV10": [221, 221, 360], "PBEsol": [212, 212, 347], "LDA": [223, 223, 363]}, "its_share_of_the_ions'_permittivity": {"r²SCAN+rVV10": [0.32, 0.32, 0.82], "PBEsol": [0.36, 0.36, 0.86], "LDA": [0.29, 0.29, 0.82]}, "the_cell's_lowest_and_highest_optical_vibration_per_cm": {"PBEsol": [68, 845]}, "gap_eV": {"r²SCAN+rVV10": 2.52, "PBEsol": 2.14, "LDA": 2.12, "HSE06": 3.69, "dielectric-dependent hybrid": 3.64}, "dielectric-dependent_hybrid's_share_of_exact_exchange": 0.166, "space_group": {"r²SCAN+rVV10": "P-42m", "PBEsol": "P-42m", "LDA": "P-42m"}, "a_b_c_A": {"r²SCAN+rVV10": [3.769, 3.769, 9.559], "PBEsol": [3.766, 3.766, 9.596], "LDA": [3.739, 3.739, 9.511]}, "angles_deg": {"r²SCAN+rVV10": [90.0, 90.0, 90.0], "PBEsol": [90.0, 90.0, 90.0], "LDA": [90.0, 90.0, 90.0]}, "volume_per_formula_unit_A3": {"r²SCAN+rVV10": 33.94, "PBEsol": 34.03, "LDA": 33.25}, "mean_polar_shift_of_Ti_along_a_b_c_A": {"r²SCAN+rVV10": [0.0, 0.0, 0.0], "PBEsol": [0.0, 0.0, 0.0], "LDA": [0.0, 0.0, 0.0]}, "what_explains_them_in_r²SCAN+rVV10": {"by_element": {"Ti": {"mean_bond_A": 1.945, "shortest_bond_A": 1.886, "coordination": 5.9, "largest_shift_A": 0.05, "mean_PBEsol_born_charge_along_a_b_c_e": [6.52, 6.52, 5.34]}, "Al": {"mean_bond_A": 1.906, "shortest_bond_A": 1.889, "coordination": 6.0, "largest_shift_A": 0.0, "mean_PBEsol_born_charge_along_a_b_c_e": [3.59, 3.59, 3.78]}, "Ta": {"mean_bond_A": 1.972, "shortest_bond_A": 1.96, "coordination": 6.0, "largest_shift_A": 0.0, "mean_PBEsol_born_charge_along_a_b_c_e": [5.82, 5.82, 7.19]}, "O": {"largest_shift_A": 0.04, "mean_PBEsol_born_charge_along_a_b_c_e": [-3.03, -3.03, -2.69]}}, "framework's_bonds": {"ideal": 48, "lost": 0, "new": 0}, "valence_edge": {"over_the_mean_potential_at_the_oxygen_cores_eV": 122.34, "elements'_shares": {"O": 0.97}}, "conduction_edge": {"over_the_mean_potential_at_the_oxygen_cores_eV": 124.87, "elements'_shares": {"Ti": 0.98}}}, "changes": {"from": "anatase TiO₂, stress-free", "1000 over the mean static permittivity": {"r²SCAN+rVV10": 6.5, "PBEsol": 6.0, "LDA": 6.5, "methods_agree_on_the_sign": "yes"}, "the permittivity between fields of ±1 MV/cm along the most polarisable axis": {"r²SCAN+rVV10": -14.5, "PBEsol": -15.9, "LDA": -12.7, "methods_agree_on_the_sign": "yes"}, "the gap, in eV": {"r²SCAN+rVV10": -0.03, "PBEsol": 0.0, "LDA": 0.01, "HSE06": 0.0, "dielectric-dependent hybrid": 0.14, "methods_agree_on_the_sign": "no"}}, "r²SCAN+rVV10_structure": {"cell_A": [[3.769, 3.769, 0.0], [3.769, -3.769, 0.0], [0.0, 0.0, -9.559]], "fractional_positions": {"Ti": "0.0000 0.5000 0.5000; 0.5000 0.0000 0.5000; 0.2431 0.2431 0.2504; 0.2431 0.7569 0.7496; 0.7569 0.2431 0.7496; 0.7569 0.7569 0.2504", "Al": "0.0000 0.0000 0.0000", "Ta": "0.5000 0.5000 0.0000", "O": "0.0000 0.5000 0.2926; 0.0000 0.5000 0.7074; 0.0000 0.0000 0.7965; 0.5000 0.0000 0.2926; 0.2452 0.2452 0.0410; 0.2486 0.2486 0.4576; 0.5000 0.0000 0.7074; 0.0000 0.0000 0.2035; 0.2486 0.7514 0.5424; 0.2452 0.7548 0.9590; 0.5000 0.5000 0.7909; 0.7514 0.2486 0.5424; 0.7548 0.7548 0.0410; 0.7514 0.7514 0.4576; 0.7548 0.2452 0.9590; 0.5000 0.5000 0.2091"}}, "run_times": ["a search with the learned potential PET-MAD (24 atoms): 81 s on 16 vCPUs (AMD EPYC).", "PBEsol relaxation in VASP, 3 runs (24 atoms): 91 to 274 s each on 16 vCPUs (AMD EPYC).", "PBEsol forces on displaced atoms in VASP (24 atoms): 1,405 s on 16 vCPUs (AMD EPYC).", "r²SCAN+rVV10 relaxation in VASP (24 atoms): 1,483 s on 16 vCPUs (AMD EPYC).", "PBEsol permittivity and Born charges by perturbation theory in VASP, 2 runs (24 atoms): 574 to 780 s each on 16 vCPUs (AMD EPYC).", "r²SCAN+rVV10 forces on displaced atoms in VASP (24 atoms): 1,273 s on 16 vCPUs (AMD EPYC).", "r²SCAN+rVV10 relaxation under constant forces in VASP (24 atoms): 594 s on 16 vCPUs (AMD EPYC).", "r²SCAN+rVV10 levels on a fine mesh in VASP (24 atoms): 526 s on 16 vCPUs (Intel Xeon).", "PBEsol relaxation under constant forces in VASP (24 atoms): 115 s on 16 vCPUs (Intel Xeon).", "PBEsol levels on a fine mesh in VASP, 2 runs (24 atoms): 297 to 329 s each on 16 vCPUs (AMD EPYC).", "LDA relaxation in VASP (24 atoms): 378 s on 16 vCPUs (AMD EPYC).", "LDA forces on displaced atoms in VASP (24 atoms): 432 s on 16 vCPUs (AMD EPYC).", "LDA permittivity and Born charges by perturbation theory in VASP (24 atoms): 660 s on 16 vCPUs (AMD EPYC).", "LDA relaxation under constant forces in VASP (24 atoms): 164 s on 16 vCPUs (AMD EPYC).", "LDA levels on a fine mesh in VASP (24 atoms): 337 s on 16 vCPUs (AMD EPYC).", "HSE06 single point in VASP (24 atoms): 685 s on 32 vCPUs (Intel Xeon).", "dielectric-dependent hybrid single point in VASP (24 atoms): 780 s on 32 vCPUs (AMD EPYC)."]}